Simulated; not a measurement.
{"formula": "Sr3Co2O6", "space_group": "C2/c", "property": "effective masses", "method": {"name": "r²SCAN+U without spin–orbit coupling or phonons, as the bare bands' conductivity masses, averaged over each edge's carriers at 300 K", "program": "The DFT code and BoltzTraP2 26.3.1"}, "notes": ["A carrier's mass is the harmonic mean over directions.", "The distance to the next band is the least at one k-point, among the states within 0.1 eV of the edge.", "The masses are averaged over magnetic domains.", "The moments are held in their order, which a real crystal may have lost at 300 K. Another order, even of nearly the same energy, can halve or double a heavy mass.", "Values are capped at 50 mₑ. A heavier mass is only rough, and the interpolation's noise can make it far too light.", "These masses can depend strongly on the U, and with the same U two codes differed by a quarter in one of our tests. Real carriers in such a crystal may hop as small polarons, which are left out.", "The remaining notes are on the crystal's structure and ground state.", "In our tests on oxides, the gap in r²SCAN with a U missed measured ones by 0.5 eV on average, and was about as often too wide as too narrow.", "r²SCAN+U can choose the wrong magnetic order, or give one to a crystal that really has none.", "With a U, an order of the d orbitals can distort a crystal far more than it really does."], "caution": "Some of these results are doubtful; see the notes after them.", "structure": {"cell": {"a": 9.001, "b": 9.531, "c": 6.512, "beta": 95.2}, "sites": [["Sr", "4e", 0, 0.1171, 0.25], ["Sr", "8f", 0.1872, 0.4331, 0.3802], ["Co", "4c", 0.25, 0.25, 0], ["Co", "4e", 0, 0.7448, 0.25], ["O", "8f", 0.0609, 0.3431, 0.0254], ["O", "8f", 0.1255, 0.0937, 0.9061], ["O", "8f", 0.2225, 0.3124, 0.7173]], "relaxed_in": "r²SCAN+U (U = 2.3 eV on Co)", "starting_structure": "a calculated one from the Materials Project"}, "values": {"electron_mass_mₑ": "over 50", "electron_masses_by_direction_mₑ": {"at 27° from the normal to the bc plane": "over 50", "along b": "over 50", "at 27° from c": "over 50"}, "electron_density_of_states_mass_mₑ": 24, "effective_density_of_conduction_states_at_300_K_per_cm3": 3e+21, "distance_to_the_next_conduction_band_of_its_spin_eV": 0.0, "hole_mass_mₑ": 6.4, "hole_masses_by_direction_mₑ": {"at 32° from the normal to the bc plane": 3.2, "along b": 10, "at 32° from c": 16}, "hole_density_of_states_mass_mₑ": 8.3, "effective_density_of_valence_states_at_300_K_per_cm3": 6e+20, "distance_to_the_next_valence_band_of_its_spin_eV": 0.0}, "ground_state": {"method": "r²SCAN+U", "program": "dft", "energy_above_hull_meV_per_atom": 0, "magnetic_order": "antiferromagnetic", "kind_of_order_is_decided_in_this_method": false}, "notes_on_the_results": {"notes": ["Electrons: 160 mₑ at 27° from the normal to the bc plane, 160 along b and 450 at 27° from c, with a harmonic mean of 200. Their density-of-states mass, with all bands and valleys, is 24.0 mₑ. At the edge's own wavevector, the next band of its spin lies 0.05 eV higher. Among the states within 0.1 eV of the edge, that vertical distance falls to zero.", "The gap of these bands, 1.60 eV, is well under HSE06's, 2.76, but HSE06 can overstate the gaps of such compounds, so either may be the nearer.", "The magnetic cell is twice as large as the crystal's primitive cell. That folds the bands, so the next band can be the same one, brought from another wavevector.", "The remaining notes are on the crystal's structure and ground state.", "The crystal's relaxation began in space group R-3c with 22 atoms in the primitive cell, and didn't keep that symmetry."], "on_the_method": {"known_error": "We have no test on magnets or on bands as narrow as its electrons' and holes', whose masses depend strongly on the functional and the U, and whose real carriers often hop as small polarons."}}, "run_times": {"this_property": ["r²SCAN+U single point with band energies, 9 runs (44 atoms, 72 k-points, spin-polarised): from 86 s (bands at 58 k-points) to 3.4 min (bands at 160 k-points) on 16 vCPUs (AMD EPYC), summing to 23 min.", "BoltzTraP2, band interpolation and Boltzmann transport (44 atoms, 34 bands, 584 irreducible k-points): 8 s on 4 vCPUs (AMD EPYC).", "Together these used 6.1 vCPU-hours."]}}